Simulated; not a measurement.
{"formula": "Ce2PH2I", "space_group": "P-3m1", "property": "effective masses", "method": {"name": "r²SCAN without spin–orbit coupling or phonons, as the bare bands' conductivity masses, averaged over each edge's carriers at 300 K", "program": "The DFT code and BoltzTraP2 26.3.1", "known_error": "We have no test on magnets or on bands as narrow as its holes', whose masses depend strongly on the functional, and whose real carriers often hop as small polarons."}, "notes": ["A carrier's mass is the harmonic mean over directions.", "The distance to the next band is the least at one k-point, among the states within 0.1 eV of the edge.", "The masses are averaged over magnetic domains.", "Spin–orbit coupling on its heavy atoms can change the masses markedly.", "The moments are held in their order, which a real crystal may have lost at 300 K. Another order, even of nearly the same energy, can halve or double a heavy mass.", "Values are capped at 50 mₑ. A heavier mass is only rough, and the interpolation's noise can make it far too light.", "The remaining notes are on the crystal's structure and ground state.", "r²SCAN leaves the 4f electron of trivalent Ce at the Fermi level, which can make an insulator a metal. A partly filled 4f shell has several states in r²SCAN, and a calculation can end in one that is up to 0.1 eV per atom above the lowest.", "Beside the open 4f shell of trivalent Ce, Eu or Yb, the gap in r²SCAN usually opens at the 4f levels, and was 4 to 8 times too narrow in our tests on five oxides.", "r²SCAN can choose the wrong magnetic order, or give one to a crystal that really has none."], "caution": "Some of these results are doubtful; see the notes after them.", "structure": {"cell": {"a": 4.098, "c": 8.588}, "sites": [["Ce", "2d", "1/3", "2/3", 0.2056], ["P", "1a", 0, 0, 0], ["H", "2d", "1/3", "2/3", 0.7623], ["I", "1b", 0, 0, 0.5]], "relaxed_in": "r²SCAN", "starting_structure": "a calculated one from the Alexandria database"}, "values": {"electron_mass_mₑ": 0.72, "electron_masses_by_direction_mₑ": {"in the ab plane": 0.98, "along c": 0.47}, "electron_density_of_states_mass_mₑ": 1.7, "effective_density_of_conduction_states_at_300_K_per_cm3": 5.8e+19, "distance_to_the_next_conduction_band_of_its_spin_eV": 0.18, "hole_mass_mₑ": "over 50", "hole_masses_by_direction_mₑ": {"in the ab plane": "over 50", "along c": "over 50"}, "hole_density_of_states_mass_mₑ": 36, "effective_density_of_valence_states_at_300_K_per_cm3": 5.3e+21, "distance_to_the_next_valence_band_of_its_spin_eV": 0.0}, "ground_state": {"method": "r²SCAN", "program": "dft", "energy_above_hull_meV_per_atom": 12, "magnetic_order": "antiferromagnetic", "kind_of_order_is_decided_in_this_method": false}, "notes_on_the_results": {"notes": ["Holes: 64 mₑ in the ab plane and 190 along c, with a harmonic mean of 82. Their density-of-states mass, with all bands and valleys, is 35.7 mₑ. At the edge's own wavevector, the next band of its spin lies 0.03 eV lower. Among the states within 0.1 eV of the edge, that vertical distance falls to zero.", "The gap of these bands, 0.55 eV, is well under HSE06's, 1.72, so their edges may be other states than the real ones, or have other shapes.", "The conduction band may be cerium's 4f, which r²SCAN misplaces.", "The magnetic cell is twice as large as the crystal's primitive cell. That folds the bands, so the next band can be the same one, brought from another wavevector.", "The remaining notes are on the crystal's structure and ground state.", "The magnetic order is undecided, since the states that were compared may fill their orbitals differently."]}, "run_times": {"this_property": ["r²SCAN single point with band energies, 10 runs (12 atoms, 80 k-points, spin-polarised): from 62 s (bands at 58 k-points) to 4.0 min (bands at 291 k-points) on 16 vCPUs (Intel Xeon), summing to 24 min.", "BoltzTraP2, band interpolation and Boltzmann transport (12 atoms, 16 bands, 710 irreducible k-points): 41 s on 4 vCPUs (Intel Xeon).", "Together these used 6.3 vCPU-hours."]}}